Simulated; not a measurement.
{"formula": "Mo3Ni2N", "space_group": "P4_132", "property": "phonon-limited electrical resistivity", "method": {"name": "An attempt at harmonic phonons and their coupling to the electrons by linear response in r²SCAN, without spin–orbit coupling, and then at the Boltzmann equation, whose result our own script scales to the converged plasma energy", "program": "dft"}, "notes": ["The DFT code relaxed the crystal again in r²SCAN, where its volume is the same. Linear response gave its harmonic phonons and their coupling to the electrons, on a mesh that stands for a supercell 11 Å wide. The electrons' smearing of 0.4 eV, with which the phonons were calculated, can hide a weak charge-density wave. For the sums over the Fermi surface, the phonons and their coupling were interpolated onto a much denser mesh."], "caution": "Some of these results are doubtful; see the notes after them.", "structure": {"cell": {"a": 6.609}, "sites": [["Mo", "12d", 0.125, 0.2003, 0.4503], ["Ni", "8c", 0.0666, 0.0666, 0.0666], ["N", "4a", 0.375, 0.375, 0.375]], "relaxed_in": "r²SCAN", "starting_structure": "a measured one from the Crystallography Open Database"}, "values": {"resistivity_300K_microohm_cm": null}, "ground_state": {"method": "r²SCAN", "program": "dft", "energy_above_hull_meV_per_atom": 0, "magnetic_order": "none"}, "notes_on_the_results": {"notes": ["No value is given. Its Fermi surface has features that are too fine for the mesh. There were 2 runs, in which the phonons' mesh, the k-points and the Fermi surface's mesh stood for supercells of the following widths. At 11, 34 and 92 Å, the Fermi surface wasn't well resolved, and λ was 0.25. At 11, 34 and 137 Å, the same happened. No larger mesh was tried, by our limits on a calculation's memory and time.", "The run's numbers follow all the same. They may be far off.", "By the Boltzmann equation, phonons give a perfect crystal 101 μΩ cm at 300 K.", "Carriers, in r²SCAN: a plasma energy of 1.53 eV, 0.34 states per eV per atom at the Fermi level, and a root mean square speed of 0.18 × 10⁶ m/s. The density of states is averaged over much less than 0.1 eV, and a mean over that range differs from it.", "Scattering: λ = 0.25, and λ_tr = 0.25 with each collision counted by how much it turns the current. Half of λ_tr comes from phonons under 22.1 meV. The lifetime, by Drude's formula, is 20.8 fs.", "In μΩ cm, the resistivity is 1207 λ_tr over the square of the plasma energy in eV, times 0.90 for how fully 300 K excites the phonons, and times 0.86 for the rest: the current favours the states that scatter least, and the bands change within kT of the Fermi level. With only the temperature and the phonons' excitation changed, as in Ziman's formula, it rises by 0.393% per K at 300 K, and falls to 11.5 μΩ cm at 77 K, where that formula errs high. Half of the resistivity at 77 K comes from phonons under 19.8 meV.", "The mean free path, weighted by the current, is 4.99 nm. A square wire 8 nm wide along an edge of the cubic cell would have 166 μΩ cm, if its walls scatter every electron diffusely. Wires in other directions may differ: in our two tests on cubic metals, they gave up to 7% more in NiAl, and about twice as much in ReO₃.", "By Drude's formula, the resistivity is scaled from the plasma energy on the Fermi surface's mesh to the converged one. The mean free path isn't scaled, and its change with the mesh isn't given. With an eighth of the points on the mesh for the Fermi surface, the resistivity comes out within 1%, and the wire's differs by under 1%. The density of states on the mesh for the Fermi surface is 16% above the converged one, so λ is probably about as much too high. The figure that is given for the states at the Fermi level is the converged one, and not the mesh's. These numbers are from the run at 11, 34 and 137 Å. At q = (0.5, 0, 0) and q = (0.5, 0.5, 0.5) in the reciprocal axes of the cell that is given, where a distortion would double the primitive cell, the phonons are merely interpolated, so an instability there could be missed.", "The remaining notes are on the crystal's structure and ground state.", "Learned potentials relaxed some other structures of this formula and put them higher, and DFT didn't calculate them, so one may still be lower."], "on_the_method": {"known_error": "In our tests it gave 0.35 to 1.6 times the measured resistivities of 37 compounds, and typically 0.85 times. Those runs had passed the checks that this one failed."}}, "run_times": {"this_property": ["r²SCAN single point (24 atoms, 32 k-points): 12 s on 4 vCPUs (AMD EPYC).", "r²SCAN single point (24 atoms, 500 k-points): 16 s on 16 vCPUs (AMD EPYC).", "r²SCAN relaxation (24 atoms, 128 k-points, 2 steps): 10 s on 16 vCPUs (AMD EPYC).", "r²SCAN DFPT electron–phonon coupling with its ground state, Boltzmann resistivity and Eliashberg equations, 2 runs (24 atoms, 108 k-points, 4-point q-mesh): 46 min (2,048-point fine k- and q-mesh) and 57 min (6,912-point fine k- and q-mesh) on 60 vCPUs (Intel Xeon).", "Together these used 103 vCPU-hours."]}}